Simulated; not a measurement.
{"subject": "A step of wet etching: the Sn–O bond of Sn(OH)₃–OSn(OH)₃, attacked in water by OH⁻, with 6 further water molecules", "context": "The cluster is a free molecule that stands for one site of SnO₂, with no lattice to hold it. A metal starts with at most four neighbours here, fewer than it has in many solids, and so may react far more easily than its film. Its levels include its uptake of water, which is taken to be fast, so they aren't like for like with a nonmetal's. It can take up only the case's own few waters, which it shares with any second metal, so it may still have too few. The etchant is met in TMAH, KOH and ammonia baths. Clusters and etchants are crossed systematically, so this needn't be a workable etch, and one step's rate isn't a film's etch rate.", "cluster_smiles": "[OH][Sn]([OH])([OH])[O:2][Sn:1]([OH])([OH])[OH]", "etchant_smiles": "[OH-:3]", "numbered_atoms": "1 is the centre, 2 leaves it, and 3 or an atom like it attacks. Protons on N, O, S and halogens are free to move, so the names are of the starting forms.", "total_charge": -1, "method": {"search": "A learned potential (OrbMol-v2), with a correction for the solvent that we fitted to DFT, searched at random for the complexes, intermediates and saddles, with protons passing directly or by way of the other molecules. It kept only paths on which the named etchant breaks the named bond, though a water may bind the centre too, and which leave the cluster's other bonds whole. So an attack by another of the molecules, on another bond or on a capping group may be faster. It also left out structures with a further bridge to a metal, which can be much lower. Most of that search ran on a quicker network that we taught to copy the potential, which then refined the lowest. A second search tried more of the waters on each metal, and other ways of sharing them and their protons, at the minima and saddles of the likelier paths, and a third did so again at those that then seemed to decide the barrier. DFT converged those that seemed clearly lower, and ωB97M-V chose among them. B3LYP-D4 binds each of a metal's ligands about 10 kJ/mol more weakly than ωB97M-V. That, and its liking for H₃O⁺, were then allowed for in choosing those forms, the paths and the side wells. All structures are closed shells, so no path by way of radicals, or of the solid's own electrons and holes, was searched.", "structures_and_vibrations": "B3LYP-D4 in PySCF, in a C-PCM continuum of water with SMD's radii (but at least 2 Å for metals), then converged the lowest candidates, followed each saddle downhill to both its ends by relaxations in short steps, and gave the vibrations, by differences of its forces. Its basis is def2-SVP on H to F, and def2-TZVP on heavier atoms without the main groups' f functions, with diffuse functions on N, chalcogens and halogens. Every structure, vibration and energy here is from DFT or beyond. ", "energies": "Final energies are single points by PySCF, in the def2-TZVPD basis with density fitting, in SMD's continuum of water at 25 °C, with SMD18's radii for Br and I and at least 2 Å for each metal. Elements past Kr have def2's scalar-relativistic core potentials, and there is no other relativity, no spin–orbit coupling and no counterpoise correction. The second continuum is C-PCM, with 1.2 times the van der Waals radii (1.32 Å for H, and at least 2.4 Å for metals) and no surface tensions. The values in a vacuum are on the same structures. There most ions with two or more negative charges don't bind their last electrons, which only the basis holds in. CCSD(T) is a composite estimate of its basis limit in a vacuum, with ωB97M-V's solvation energy added: Hartree–Fock in quadruple zeta, MP2's correlation extrapolated from triple and quadruple zeta (both by PySCF), and Psi4's DLPNO-CCSD(T) less its local MP2 in triple zeta, with its normal cut-offs, but for a tight one on pairs and looser ones on triples. The bases are jun-cc-pV(n+d)Z for H, B to F and Al to Cl, cc-pwCVnZ for the d block, and aug-cc-pwCVnZ less its highest diffuse shell for the heavier p block, with core potentials from Cu on. The d block's outer cores and the heavier p block's d shells are correlated, and other cores are frozen. On 14 small reactions of ours, the local approximation was 0.014 eV (0.6% of their mean size) from canonical CCSD(T) on average, and at most 0.04 eV (3%), and bound every complex a little too weakly.", "charges_and_bond_orders": "Charges, Wiberg's bond orders (both in intrinsic atomic orbitals) and frontier levels are ωB97M-V's in SMD. Atoms are numbered by their lines in that point's own structure, and angles are in degrees.", "free_energies": "A free energy adds to each method's energy the zero-point and thermal terms of a rigid rotor and harmonic oscillator, with Grimme's free-rotor entropy for soft modes, at 1 mol/L. Each state is the lowest arrangement that was found for it, with no symmetry number or entropy of conformers, so values are for one bond. Changes of conformer and of hydrogen bonds, the moves of protons away from an intermediate's centre or within the reactants' and products' complexes, and a metal's uptake of water are all taken to be fast.", "barriers_and_rates": "The barrier is the largest rise in free energy along the path, from the separate reactants, their complex, or any intermediate that is reached before that rise's top. B3LYP-D4, with estimated thermal terms, judges which minima off the path are so reached. But where such a minimum seemed deep enough to raise the barrier, and its way in lay within about 30 kJ/mol of that top, ωB97M-V at 25 °C settles it for all methods. Every method's barrier is along the path that is lowest by ωB97M-V, which needn't be its own lowest. Rates are Eyring's, with no tunnelling or recrossing. The continuum is that of pure water at 25 °C at every temperature, which is a rough stand-in for a hot or concentrated bath, and its own entropy is counted in the energy. Bringing molecules together costs a gas's entropy here, so a barrier from the separate reactants probably grows too fast with temperature, by roughly 15 kJ/mol in 100 K, and these rates give no reliable activation energy."}, "known_errors": "These calculations missed their check against measurements, in every method. On 31 measured rates of molecules in water, ωB97M-V's barriers are 13 kJ/mol (17%) off on average, which is over a hundredfold in rate. It orders 49 of 53 clearly different pairs of molecules' rates rightly, but its differences are about as far off as the measured ones are large. Against 19 etch rates of Si, Ge and their compounds, each taken as one site's barrier, it's 27 kJ/mol (30%) off, and orders only 16 of 21 clear pairs rightly, so it doesn't predict selectivities. Its 22 activation energies are 30 kJ/mol (51%) too low on average. No molecule tested an oxidation, fluoride's attack on Si, or any bond of Si or Ge but Si–O, and nothing tested HfO₂, ZrO₂, a low-k film or any III–V compound but AlN. For metals, ωB97M-V's barriers are 15 kJ/mol (29%) too low on average for eight exchanges on dissolved Al and Ga. Against nine etch rates of metals' oxides they are 44 (54%) too low, and order only 8 of 14 clear pairs rightly. Water's own path also runs in such a bath, so a barrier above water's doesn't mean that this etchant slows the step. In our own tests, three new searches in place of the one, with an earlier and less thorough way of following them up, moved 102 barriers by 4 kJ/mol (6%) on average, 13 of them by over 10, and by at most 26. Converging and vibrating the structures again in a triple-zeta basis on every atom moved 21 smaller cases' barriers by 1.2 kJ/mol (1.4%) on average, and by at most 4. The forces leave out the grid's response. Adding it, on a finer grid, moved 34 structures' free energies by 0.3 kJ/mol on average (0.4% of a typical barrier), and by at most 3.", "separate_reactants": {"about": "The zero of every level is the cluster alone at 1 mol/L, and the etchant together with its waters at 1 mol/L, each in the continuum. Its metal has taken up no more water there, so the other levels include any that it then binds. The etchant's waters are arranged as in a further search, for forms with fewer hydrogen bonds, whose softer vibrations lower the free energy. ", "cluster": {"centre": "Sn6", "centre's_charge": 2.04, "centre's_neighbours": [{"atoms": "Sn6–O5", "group": "O(Sn), which leaves", "length_ang": 1.967, "bond_order": 0.71, "charge": -1.03, "hydrogen_bonds_accepted": 0}, {"atoms": "Sn6–O7", "group": "OH", "length_ang": 1.975, "bond_order": 0.72, "charge": -0.91, "hydrogen_bonds_accepted": 0, "angle_from_the_leaving_atom": 105}, {"atoms": "Sn6–O8", "group": "OH", "length_ang": 1.995, "bond_order": 0.66, "charge": -0.9, "hydrogen_bonds_accepted": 1, "angle_from_the_leaving_atom": 103}, {"atoms": "Sn6–O9", "group": "OH", "length_ang": 1.979, "bond_order": 0.71, "charge": -0.91, "hydrogen_bonds_accepted": 0, "angle_from_the_leaving_atom": 114}], "highest_filled_eV": -11.376, "lowest_empty_eV": -0.592}, "etchant_with_its_waters": {"molecules": "OH⁻ + 6 H₂O", "highest_filled_eV": -10.06}}, "mechanism": "hydrolysis, in which the metal's uptake of water isn't counted as a step of its own", "lowest_path_found": [{"point": "the reactants' complex", "molecules": "Sn₂H₁₃O₁₁⁻ + 3 H₂O", "free_energy_at_25_C_kJ_per_mol": {"ωB97M-V": -159.5, "PBE0-D3(BJ)": -132.7, "r²SCAN-D4": -168.6, "LC-ωPBE-D3(BJ)": -147.1, "ωB97M-V in C-PCM": -179.7}, "energy_without_thermal_terms_by_ωB97M-V_kJ_per_mol": -273.7, "centre": "Sn6", "centre's_charge": 1.94, "centre's_neighbours": [{"atoms": "Sn6–O5", "group": "OH(Sn), which leaves", "length_ang": 2.126, "bond_order": 0.41, "charge": -0.86, "hydrogen_bonds_accepted": 0}, {"atoms": "Sn6–O7", "group": "OH", "length_ang": 2.054, "bond_order": 0.55, "charge": -0.94, "hydrogen_bonds_accepted": 1, "angle_from_the_leaving_atom": 90}, {"atoms": "Sn6–O8", "group": "OH", "length_ang": 2.039, "bond_order": 0.59, "charge": -0.97, "hydrogen_bonds_accepted": 0, "angle_from_the_leaving_atom": 170}, {"atoms": "Sn6–O9", "group": "OH", "length_ang": 2.049, "bond_order": 0.56, "charge": -0.92, "hydrogen_bonds_accepted": 1, "angle_from_the_leaving_atom": 86}, {"atoms": "Sn6–O10", "group": "OH₂", "length_ang": 2.266, "bond_order": 0.29, "charge": -0.73, "hydrogen_bonds_accepted": 0, "angle_from_the_leaving_atom": 84}, {"atoms": "Sn6–O15", "group": "OH", "length_ang": 2.069, "bond_order": 0.52, "charge": -0.89, "hydrogen_bonds_accepted": 1, "angle_from_the_leaving_atom": 88}]}, {"point": "saddle 1", "what": "Between the two ends of its descents, Sn6–O5 breaks.", "unstable_mode_per_cm": "90i", "that_mode_mostly_changes": ["O5–Sn6"], "free_energy_at_25_C_kJ_per_mol": {"ωB97M-V": -122.8, "PBE0-D3(BJ)": -104.0, "r²SCAN-D4": -132.9, "LC-ωPBE-D3(BJ)": -114.4, "ωB97M-V in C-PCM": -142.2}, "energy_without_thermal_terms_by_ωB97M-V_kJ_per_mol": -223.3, "centre": "Sn6", "centre's_charge": 1.95, "centre's_neighbours": [{"atoms": "Sn6–O5", "group": "OH(Sn), which leaves", "length_ang": 3.18, "bond_order": 0.05, "charge": -0.9, "hydrogen_bonds_accepted": 1}, {"atoms": "Sn6–O7", "group": "OH", "length_ang": 2.032, "bond_order": 0.58, "charge": -0.9, "hydrogen_bonds_accepted": 1, "angle_from_the_leaving_atom": 67}, {"atoms": "Sn6–O8", "group": "OH", "length_ang": 2.016, "bond_order": 0.63, "charge": -0.95, "hydrogen_bonds_accepted": 0, "angle_from_the_leaving_atom": 176}, {"atoms": "Sn6–O9", "group": "OH", "length_ang": 2.059, "bond_order": 0.54, "charge": -0.89, "hydrogen_bonds_accepted": 1, "angle_from_the_leaving_atom": 84}, {"atoms": "Sn6–O10", "group": "OH", "length_ang": 2.059, "bond_order": 0.56, "charge": -0.92, "hydrogen_bonds_accepted": 1, "angle_from_the_leaving_atom": 87}, {"atoms": "Sn6–O15", "group": "OH", "length_ang": 2.045, "bond_order": 0.55, "charge": -0.88, "hydrogen_bonds_accepted": 1, "angle_from_the_leaving_atom": 72}]}, {"point": "the products' complex", "molecules": "SnH₈O₆ + SnH₇O₆⁻ + 2 H₂O", "free_energy_at_25_C_kJ_per_mol": {"ωB97M-V": -144.5, "PBE0-D3(BJ)": -121.4, "r²SCAN-D4": -155.8, "LC-ωPBE-D3(BJ)": -135.7, "ωB97M-V in C-PCM": -160.7}, "energy_without_thermal_terms_by_ωB97M-V_kJ_per_mol": -238.3, "centre": "Sn6", "centre's_charge": 1.93, "centre's_neighbours": [{"atoms": "Sn6–O5", "group": "OH₂(Sn), which leaves", "length_ang": 4.032, "bond_order": 0, "charge": -0.74, "hydrogen_bonds_accepted": 0}, {"atoms": "Sn6–O7", "group": "OH", "length_ang": 2.102, "bond_order": 0.46, "charge": -0.85, "hydrogen_bonds_accepted": 2}, {"atoms": "Sn6–O8", "group": "OH", "length_ang": 2.054, "bond_order": 0.56, "charge": -0.99, "hydrogen_bonds_accepted": 0}, {"atoms": "Sn6–O9", "group": "OH", "length_ang": 2.078, "bond_order": 0.5, "charge": -0.9, "hydrogen_bonds_accepted": 1}, {"atoms": "Sn6–O10", "group": "OH", "length_ang": 2.071, "bond_order": 0.52, "charge": -0.93, "hydrogen_bonds_accepted": 1}, {"atoms": "Sn6–O13", "group": "OH", "length_ang": 2.049, "bond_order": 0.57, "charge": -0.98, "hydrogen_bonds_accepted": 0}, {"atoms": "Sn6–O15", "group": "OH₂", "length_ang": 2.225, "bond_order": 0.32, "charge": -0.75, "hydrogen_bonds_accepted": 0}]}], "barrier": {"at_25_C_kJ_per_mol": {"ωB97M-V": 36.7, "PBE0-D3(BJ)": 28.7, "r²SCAN-D4": 35.7, "LC-ωPBE-D3(BJ)": 32.7, "ωB97M-V in C-PCM": 37.5}, "range_over_the_methods_kJ_per_mol": 8.8, "that_range_as_percent_of_ωB97M-V's_barrier": 24, "by_ωB97M-V_it_runs": "from the reactants' complex to saddle 1", "its_parts_by_ωB97M-V_kJ_per_mol": {"energy_in_a_vacuum": 57.0, "the_continuum": -6.6, "zero_point_energy": -9.7, "thermal_enthalpy": 2.1, "minus_T_times_entropy": -6.2}, "the_same_rise_by_the_structures'_B3LYP-D4_kJ_per_mol": 32.6}, "rates": [{"celsius": 25, "barrier_by_ωB97M-V_kJ_per_mol": 36.7, "log10_of_the_rate_per_second_with_1_mol_per_L_of_etchant": {"ωB97M-V": 6.4, "PBE0-D3(BJ)": 7.8, "r²SCAN-D4": 6.5, "LC-ωPBE-D3(BJ)": 7.1, "ωB97M-V in C-PCM": 6.2}}, {"celsius": 80, "barrier_by_ωB97M-V_kJ_per_mol": 36.1, "log10_of_the_rate_per_second_with_1_mol_per_L_of_etchant": {"ωB97M-V": 7.5, "PBE0-D3(BJ)": 8.7, "r²SCAN-D4": 7.7, "LC-ωPBE-D3(BJ)": 8.1, "ωB97M-V in C-PCM": 7.4}}], "net_reaction": {"about": "That bond's reaction with the neutral reagent, between separate molecules in the continuum with no explicit water, each at 1 mol/L but for water, which is pure. Against eight measured equilibria, ωB97M-V's net reactions are 28 kJ/mol (109%) too favourable for the four in which HF replaces a borate's OH, and 6 (47%) off on average for the rest.", "smiles": "O + [OH][Sn]([OH])([OH])[O][Sn]([OH])([OH])[OH] >> [OH][Sn]([OH])([OH])[OH] + [OH][Sn]([OH])([OH])[OH]", "free_energy_at_25_C_kJ_per_mol": {"ωB97M-V": -12.3, "PBE0-D3(BJ)": -11.3, "r²SCAN-D4": -11.2, "LC-ωPBE-D3(BJ)": -11.4, "CCSD(T)": -8.0, "ωB97M-V in C-PCM": -9.2}, "energy_without_thermal_terms_by_ωB97M-V_kJ_per_mol": 21.3}, "starts_in_the_search": 11529, "series": ["M(OH)₃–OM(OH)₃, in which what changes is the element M", "Sn(OH)₃ bound to a metal through O, in which what changes is the group that leaves", "Sn(OH)₃–OSn(OH)₃ with each etchant"], "structures_ang": {"the separate cluster": ["O -0.421 2.334 -2.634", "Sn 0.180 0.632 -1.827", "O -1.184 -0.805 -1.900", "O 1.748 0.266 -2.974", "O 0.705 0.895 0.064", "Sn 0.072 -0.106 1.635", "O -0.636 1.274 2.857", "O -1.339 -1.302 0.886", "O 1.493 -1.067 2.622", "H -1.204 2.687 -2.177", "H -1.347 -1.128 -0.982", "H 2.152 -0.593 -2.761", "H -0.697 0.946 3.771", "H -1.331 -2.187 1.290", "H 1.810 -1.846 2.132"], "the reactants' complex": ["O 2.052 2.217 -0.901", "Sn 0.490 1.846 0.385", "O -1.232 1.453 1.733", "O 1.655 1.380 2.005", "O 0.579 -0.244 -0.020", "Sn -0.793 -1.857 0.165", "O 0.661 -2.979 1.085", "O -2.308 -3.221 0.128", "O -0.321 -2.284 -1.783", "O -2.291 -0.349 -0.621", "O 1.427 -1.177 3.099", "O -0.888 1.775 -1.173", "O -0.234 0.007 -3.287", "O 2.374 -0.135 -2.202", "O -1.366 -1.057 1.985", "O 0.107 3.791 0.878", "H 2.843 2.469 -0.400", "H -2.067 1.786 1.366", "H 1.595 2.072 2.682", "H 1.304 -3.308 0.438", "H -2.730 -3.275 0.999", "H -0.862 -3.020 -2.107", "H -2.732 -0.675 -1.421", "H 1.512 -0.289 2.676", "H 1.338 -1.817 2.356", "H 1.223 -0.401 -0.749", "H -1.839 0.523 -0.880", "H -0.467 0.695 -2.625", "H -0.355 -0.844 -2.794", "H 2.406 0.774 -1.809", "H 1.576 -0.100 -2.773", "H -0.639 -1.190 2.623", "H -1.360 0.433 1.877", "H -1.342 2.622 -1.301", "H 0.683 4.378 0.363"], "saddle 1": ["O 1.872 2.352 -1.300", "Sn 0.648 2.031 0.319", "O -0.904 1.595 1.875", "O 1.985 2.384 1.814", "O 1.017 0.023 0.304", "Sn -1.489 -1.915 0.578", "O -0.655 -1.974 -1.275", "O -3.141 -3.069 0.645", "O -2.556 -0.304 -0.132", "O -0.175 -3.299 1.350", "O 2.020 -1.776 2.077", "O -1.059 1.615 -1.008", "O -0.395 0.067 -3.052", "O 2.301 0.604 -3.243", "O -1.296 -0.898 2.341", "O 0.016 3.957 0.462", "H 1.828 3.274 -1.597", "H -1.033 0.606 2.103", "H 2.507 1.588 1.995", "H 0.029 -2.659 -1.331", "H -2.929 -3.940 1.018", "H -3.181 0.014 0.538", "H 0.049 -3.980 0.696", "H 1.312 -2.439 1.906", "H 1.749 -1.046 1.469", "H 0.856 -0.373 -0.568", "H -0.760 1.157 -1.854", "H -0.484 -0.726 -2.465", "H 0.576 0.174 -3.190", "H 2.198 1.266 -2.500", "H 2.861 -0.099 -2.881", "H -0.580 -1.274 2.879", "H -0.722 2.057 2.709", "H -1.684 0.917 -0.605", "H -0.779 4.090 -0.076"], "the products' complex": ["O 2.543 2.321 -1.776", "Sn 1.339 2.400 -0.133", "O 0.054 1.951 1.414", "O 2.883 2.944 1.083", "O 1.893 0.261 0.210", "Sn -1.678 -1.611 0.234", "O 0.244 -1.518 -0.611", "O -2.442 -2.594 -1.399", "O -2.089 0.289 -0.499", "O -0.975 -3.268 1.260", "O 0.885 -2.283 2.912", "O -0.166 1.629 -1.507", "O -3.448 -1.749 1.258", "O 0.595 -0.438 -3.033", "O -0.846 -0.408 1.911", "O 0.601 4.290 -0.376", "H 3.338 2.853 -1.624", "H -0.664 2.602 1.454", "H 2.594 2.957 2.008", "H 0.683 -2.377 -0.509", "H -1.761 -2.671 -2.084", "H -2.765 0.229 -1.191", "H -1.695 -3.708 1.737", "H 0.267 -2.799 2.322", "H 1.731 -2.270 2.441", "H 1.218 -0.450 -0.101", "H 0.182 0.983 -2.183", "H 2.730 0.044 -0.231", "H -4.032 -1.014 1.016", "H -0.111 -0.694 -3.645", "H 0.432 -0.966 -2.204", "H -0.119 -0.902 2.367", "H -0.488 0.519 1.681", "H -0.943 1.119 -1.062", "H 0.009 4.327 -1.143"]}, "run_times": ["search by a learned potential (OrbMol-v2) plus a model of solvation (35 atoms): 790 s on 32 vCPUs (Intel Xeon).", "convergence of saddles, with the descents to their ends, by B3LYP-D4 in C-PCM water, in PySCF (35 atoms): 1,138 s on 16 vCPUs (AMD EPYC).", "relaxation of the lowest candidates by B3LYP-D4 in C-PCM water, in PySCF, 3 runs (35 atoms): 831 to 1,078 s each on 16 vCPUs (AMD EPYC, Intel Xeon).", "search by a learned potential (OrbMol-v2) plus a model of solvation, 5 runs (15 to 35 atoms): 139 to 1,008 s each on 16 vCPUs (AMD EPYC).", "vibrations by B3LYP-D4 in C-PCM water, in PySCF, 3 runs (35 atoms): 1,591 to 2,233 s each on 32 vCPUs (AMD EPYC).", "def2-TZVPD single points in PySCF, in four functionals in SMD water, and in ωB97M-V also in C-PCM and a vacuum, 4 runs (35 atoms): 1,626 to 2,088 s each on 8 vCPUs (AMD EPYC, Intel Xeon).", "relaxation of the lowest candidates by B3LYP-D4 in C-PCM water, in PySCF (15 atoms): 288 s on 8 vCPUs (AMD EPYC).", "vibrations by B3LYP-D4 in C-PCM water, in PySCF, 2 runs (15 to 20 atoms): 254 to 323 s each on 16 vCPUs (AMD EPYC).", "relaxation of the lowest candidates by B3LYP-D4 in C-PCM water, in PySCF, 3 runs (3 to 20 atoms): 17 to 267 s each on 4 vCPUs (AMD EPYC).", "search by a learned potential (OrbMol-v2) plus a model of solvation, 2 runs (3 to 9 atoms): 10 to 143 s each on 4 vCPUs (AMD EPYC).", "vibrations by B3LYP-D4 in C-PCM water, in PySCF, 2 runs (3 to 9 atoms): 7 to 149 s each on 4 vCPUs (AMD EPYC, Intel Xeon).", "def2-TZVPD single points in PySCF, in four functionals in SMD water, and in ωB97M-V also in C-PCM and a vacuum, 4 runs (3 to 20 atoms): 18 to 378 s each on 4 vCPUs (AMD EPYC)."]}